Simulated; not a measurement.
{"formula": "Sb2OS2", "space_group": "C2/m", "property": "refractive index and optical absorption", "method": {"name": "r²SCAN+rVV10 by independent particles, moved to HSE06's gap, without excitons, local fields, phonons or spin–orbit coupling", "program": "dft", "known_error": "In our tests on 54 crystals with direct gaps over 1.2 eV, it missed the refractive index measured below the gap by 3% on average, while Abbe numbers were about a quarter too high, and absorption near the edge was often only half the measured."}, "notes": ["Local fields would lower the index and the absorption most for light polarised perpendicular to its layers. In our tests on four layered semiconductors, that index less the one within the layers was 0.2 to 0.6 too high, so a large birefringence may be half the real one, and a small one many times too small or of the wrong sign. If p, d or f levels of Sb form a band edge, spin–orbit coupling mixes them, which can brighten a weak or forbidden transition, though not one that parity forbids, and can shrink the spread between polarisations.", "The onsets share the error of HSE06's gap. In our tests on 150 semiconductors to which it gave 1 to 4 eV, HSE06 missed the measured gap by 0.3 eV on average, and was up to about 1 eV too narrow in ionic ones.", "Coordinates of k are in the reciprocal axes of the conventional cell.", "The remaining notes are on the crystal's structure and ground state.", "The gap in r²SCAN+rVV10 is typically 20 to 30% too narrow, by our tests."], "caution": "Some of these results are doubtful; see the notes after them.", "structure": {"cell": {"a": 10.997, "b": 4.037, "c": 10.12, "beta": 102.22}, "sites": [["Sb", "4i", 0.1164, 0, 0.3825], ["Sb", "4i", 0.1961, 0, 0.8669], ["O", "4i", 0.258, 0, 0.0702], ["S", "4i", 0.3424, 0, 0.4144], ["S", "4i", 0.4018, 0, 0.7997]], "relaxed_in": "r²SCAN+rVV10", "starting_structure": "a calculated one from the Materials Project"}, "values": {"refractive_index_at_long_wavelengths": 2.96, "electronic_permittivity": 8.75, "refractive_index_at_589_nm": 3.36, "refractive_index_at_589_nm_by_polarisation": {"at 3° from a": 3.13, "nearly perpendicular to the ab plane": 3.35, "along b": 3.58}, "birefringence_at_long_wavelengths": 0.342, "birefringence_at_589_nm": 0.446, "abbe_number": null, "onset_of_direct_absorption_at_1_per_μm_eV": 1.96, "onset_above_band_gap_eV": 0.06, "onset_of_direct_absorption_at_10_per_μm_eV": 2.88, "direct_absorption_at_589_nm_per_μm": 0.87, "efficiency_of_an_ideal_solar_cell_0.5_μm_thick_by_direct_absorption_percent": 19.9}, "measured": ["Measured: refractive index 2.74 (kermesite, at 589 nm, middle principal value)."], "ground_state": {"method": "r²SCAN+rVV10", "program": "dft", "energy_above_hull_meV_per_atom": 0, "magnetic_order": "none"}, "notes_on_the_results": {"notes": ["Every transition is moved up by 0.42 eV, which makes the least direct gap 1.92 eV, as in HSE06. That is also its band gap, to within 0.02 eV.", "The transition across r²SCAN+rVV10's least direct gap, at a point near k = (1.02, 0, −0.13), is weak: its Kane energy 2|p|²/m is 0.10 eV, as a mean over polarisations. The first transition at that point whose mean Kane energy is 1 eV or more lies 0.96 eV higher.", "Some polarisation reaches 1 per μm at 1.92 eV, and at 2.32 eV all of them do, a spread of 0.39 eV. The first polarisation lies at 33° from a and the last along b, 90° apart. In between, the strongest absorption falls back to 1.7 per μm, at 2.19 eV.", "Up to 9 eV, the mean ε₂, smoothed by 0.1 eV, has a peak of 17 at 4.3 eV.", "Light of 589 nm lies above the direct gap, so the index there is the real part of a complex one, which we haven't tested and which can change fast with the wavelength. The mean index rises by 0.2832 from 656 to 486 nm, for an Abbe number of 8.3, which doesn't count, since the crystal absorbs at or near those wavelengths.", "Sunlight (AM1.5G) offers 16.8 mA/cm² above the band gap of 1.91 eV, of which a film 500 nm thick on a mirror, with no reflection at its front, absorbs 13.5. With only the radiative loss of a perfect absorber with that gap, a film's efficiency would be 19.9%.", "Spin–orbit coupling, which is left out, narrows the band gap by 0.08 eV, but hardly changes the least direct one."]}, "run_times": {"this_property": ["HSE06 single point with band energies (10 atoms, 80 k-points, bands at 6 k-points): 27 s on 16 vCPUs (AMD EPYC).", "r²SCAN+rVV10 single point with independent-particle optics, 2 runs (10 atoms, 96 k-points): 29 s (1 k-point for the optics, 18 empty bands) and 5.5 min (42 empty bands, k·p interpolation between the k-points) on 4 vCPUs (AMD EPYC).", "Together these used 31 vCPU-minutes."]}}